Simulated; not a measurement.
{"formula": "ZnSc2S4", "space_group": "Fd-3m", "property": "point defect", "of": {"defect": "N on S's site"}, "method": {"name": "r²SCAN supercell at one k-point, searched from several starting structures in PBEsol, corrected for its size, and set against HSE06's band edges", "program": "VASP 6.6.1, with our DFT code for the band edges and the permittivity, and pydefect 0.10.1 for the correction", "known_error": "Twenty-four acceptors' levels were 0.26 eV from measured ones on average, and mostly too deep; formation energies were 0.5 eV off for Schottky and Frenkel pairs, nearly all in halides, and a like calculation of neutral oxygen vacancies was 0.8 eV off."}, "notes": ["Charges from +1 to −1 were calculated, in a supercell of 56 atoms whose images lie 10.5 Å apart. There, at one mean-value k-point, away from Γ, VASP relaxed ten defect structures with PBEsol, and then, with r²SCAN, the best at each charge that the defect held. A relaxation stops, often at its first step in the second functional, once it is predicted to gain under 4 meV more in the first or 8 meV in the second, and that gain is counted. One that runs out of steps may have up to 50 meV left. The size correction (after Kumagai and Oba) uses a static permittivity of 15.4.", "N₂ is taken as no richer than at 1000 K and 1 bar, and all else is at 0 K.", "Only the nearest neighbours are listed, so longer bonds may be left out."], "caution": "The crystal's structure or ground state is in some doubt; see the notes after the results.", "values": {"host_band_gap_eV": 1.57, "stable_charges": [1, -1], "transition_levels": [{"charges": "+1/-1", "above_valence_band_eV": 0.23, "below_conduction_band_eV": 1.34}], "formation_energy_with_fermi_level_at_valence_band_top_eV": {"+1": 2.34, "-1": 2.79}, "formation_energy_with_fermi_level_in_mid_gap_eV": 2.01, "growth_for_these_energies": {"favours_the_defect": "most", "chemical_potentials_from_elements_at_0_K_eV": {"N": -1.03, "S": -1.44}, "in_equilibrium_with": ["N₂ gas at 1000 K and 1 bar", "solid Sc₂S₃ from the Materials Project", "solid ScN from the Materials Project"]}}, "structure": {"origin_choice": 2, "cell": {"a": 10.491}, "sites": [["Zn", "8a", 0.125, 0.125, 0.125], ["Sc", "16d", 0.5, 0.5, 0.5], ["S", "32e", 0.2545, 0.2545, 0.2545]], "relaxed_in": "r²SCAN", "starting_structure": "a calculated one from the Materials Project"}, "ground_state": {"method": "r²SCAN", "program": "our DFT code", "energy_above_hull_meV_per_atom": 3, "magnetic_order": "none"}, "notes_on_the_results": {"notes": ["Aligned by the mean electrostatic potential, HSE06's valence-band top lies 0.35 eV below r²SCAN's, and its conduction-band bottom 0.28 eV above r²SCAN's, whose gap is 0.94 eV with the supercell's settings. Unless it is said below, a deep level stays put while those edges move, so its depth changes by that edge's shift.", "The level (+1/−1) takes more than one electron at once (negative U), and there the charge 0 lies 0.18 eV higher by a hydrogen-like estimate.", "At a charge of −1, it has 1 Zn at 2.04 Å and 3 Sc at 2.12 Å, where S had 1 Zn at 2.35 Å and 3 Sc at 2.58 Å, and lies 0.3 Å off the site. At a charge of +1, it has 1 S at 1.81 Å and 3 Sc at 2.10 to 2.28 Å, where S had 1 Zn at 2.35 Å and 3 Sc at 2.58 Å (of which 1 Zn is now 4.37 Å away), and lies 1.4 Å off the site, and 2 Zn atoms have moved 0.6 to 0.7 Å away from the defect's site.", "These energies put the crystal 3 meV per atom above its competing phases of other formulas, which is within the functional's error, so it is taken as level with them, which narrows the chemical potentials' range or fixes them.", "The remaining notes are on the crystal's structure and ground state.", "Learned potentials relaxed some other structures of this formula and put them higher, and DFT didn't calculate them, so one may still be lower.", "At its size, the gap in r²SCAN is typically 20 to 40% too narrow, by our tests, and can be under half the real one."]}, "run_times": {"this_property": ["Our DFT code, r²SCAN single point (14 atoms, 3×3×3 k-mesh): 7 s on 4 vCPUs (AMD EPYC).", "Our DFT code, HSE06 single point (14 atoms, 4×4×4 k-mesh): 33 s on 16 vCPUs (AMD EPYC).", "Our DFT code, r²SCAN single point with band energies (14 atoms, 4×4×4 k-mesh, bands at 4 k-points): 10 s on 4 vCPUs (AMD EPYC).", "Our DFT code, r²SCAN DFPT Γ-point phonons, permittivity and Born charges with their ground state (14 atoms, 5×5×5 k-mesh, further k-points of its own for the field's response): 49 s on 16 vCPUs (AMD EPYC).", "pydefect, finite-size charge corrections, 11 runs: 2 to 3 s each on 4 vCPUs (Intel Xeon), summing to 25 s.", "Its runs, timed or not, include those on the perfect crystal, and any on an element, but not those behind its hull of competing phases."]}}